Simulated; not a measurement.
{"formula": "La3BiTe2", "space_group": "Cmmm", "property": "optical response and colour of a metal", "method": {"name": "r²SCAN+rVV10", "program": "dft", "known_error": "In our tests on 21 metals, its reflectance near 633 nm missed the measured one by 4 percentage points in the median, but by 19 to 28 in copper, TiN and AuAl₂, and in an earlier test by 38 in VN."}, "notes": ["The spectrum is that of independent particles, without local fields or spin–orbit coupling. The free electrons' damping isn't calculated, but taken as 0.1 eV. The transitions between bands are smeared by 0.1 eV, and their lifetimes, which would smooth peaks and dips, are left out.", "A reflectance is a flat surface's at normal incidence, and the colour is that of its mirror reflection in daylight. They and ε are means over polarisations. The film is free-standing and has that mean ε, and the sunlight is AM1.5G. The sphere is far smaller than the wavelength, and a value for a range is a mean over photon energy.", "r²SCAN+rVV10 misplaces the f levels of La, so the transitions from or to them are unreliable.", "The lowest plasmon is taken as the first energy at which ε₁ rises through zero with an ε₂ under 2, or under 5 if that zero is sharp. The strongest peak of energy loss can lie far higher. Over 8 eV ε₁ often grazes zero, so the plasmon can be many eV wide, and another zero could have counted. Its energy hasn't been tested against measurement."], "structure": {"cell": {"a": 6.521, "b": 19.554, "c": 6.512}, "sites": [["La", "2a", 0, 0, 0], ["La", "2c", 0.5, 0, 0.5], ["La", "4i", 0, 0.3334, 0], ["La", "4j", 0, 0.1671, 0.5], ["Bi", "4i", 0, 0.1664, 0], ["Te", "2b", 0.5, 0, 0], ["Te", "2d", 0, 0, 0.5], ["Te", "4j", 0, 0.3337, 0.5]], "relaxed_in": "r²SCAN+rVV10", "starting_structure": "a calculated one from the Alexandria database"}, "values": {"unscreened_plasma_energy_of_free_electrons_eV": 3.88, "least_unscreened_plasma_energy_over_polarisations_eV": 3.59, "polarisation_of_plasmon_and_onset": "along c", "lowest_plasmon_eV": 10.51, "interband_onset_eV": null, "reflectance_percent": {"450 nm": 28, "550 nm": 26, "633 nm": 27, "650 nm": 26}, "permittivity_at_633_nm": {"ε1": 5.3, "ε2": 5.9}, "interband_ε2": {"0.5 eV": 8.6, "0.75 eV": 2.2, "1 eV": 1.4, "1.25 eV": 1.8, "1.5 eV": 2.5, "2 eV": 5.8, "3 eV": 6.3, "5 eV": 11}, "colour_CIELAB": {"L*": 58, "a*": 1, "b*": -2, "C*": 2}, "sunlight_absorbed_by_an_opaque_piece_percent": 61, "daylight_through_a_10_nm_film_percent": 56, "width_of_hyperbolic_range_eV": 0.0, "absorption_of_a_small_sphere_in_water_um2_per_um3": {"400 to 700 nm": 13, "700 to 1350 nm": 17}, "mean_interband_ε2_from_800_to_2500_nm": 2.5}, "ground_state": {"method": "r²SCAN+rVV10", "program": "dft", "energy_above_hull_meV_per_atom": 0, "magnetic_order": "none"}, "notes_on_the_results": {"notes": ["The free electrons' plasma energy is 3.88 eV (4.0 along a, 3.6 along b and 4.0 along c). The plasmon is given for light polarised along c, where the crystal conducts best. That polarisation's ε₁ first rises through zero at 1.35 eV, but with an ε₂ of 2.7 that is too damped to count as a plasmon. With such a loss a zero counts only if its width is under a fifth of its energy, and this one's width is 0.31 eV. The lowest zero that is sharp, or has little loss, is the plasmon at 10.51 eV.", "Up to 8 eV, the mean ε₂ of the transitions between bands has a local peak of 11 at 5.0 eV. For light polarised along c, the ε₂ of the transitions between bands is already over 1 at 0.3 eV, the lowest energy that is looked at, so no onset is given. A clear window, in which it stays under 1 just above the plasmon, is looked for only where the plasmon lies under 5 eV.", "At 633 nm, depending on the polarisation, it reflects 28% along a, 27% along b and 26% along c, a contrast of 2 points.", "Between 0.5 and 5 eV, a small sphere of it in water absorbs with its most prominent peak at 1.17 eV, where its cross-section for each volume is 51 μm² per μm³ and ε is −3.5 + 2.3i for the polarisation that absorbs most. The sphere's plasmon needs ε₁ near −3.5 and a small ε₂.", "From 5.17 eV to 5.27 eV, ε₁ is negative for one polarisation and positive for another. But to count as hyperbolic it has to be larger in size than ε₂ in both, and no such range is 0.05 eV wide. Within that stretch it comes nearest at 5.20 eV, where ε is 0.34 + 10i along a, 0.24 + 9.7i along b and −0.54 + 11i along c."]}, "run_times": {"this_property": ["r²SCAN+rVV10 single point with independent-particle optics (12 atoms, 200 k-points, 100-point k-mesh for the optics, 266 bands, k·p interpolation between the k-points): 6.0 min on 4 vCPUs (Intel Xeon 6975P-C)."]}}